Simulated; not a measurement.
{"formula": "MnIn(BO3)2", "space_group": "P-1", "property": "electric field gradients and quadrupole couplings", "method": {"name": "r²SCAN+U (U = 1.7 eV on Mn)", "program": "dft", "known_error": "In our tests on 74 crystals, none a known magnet or with a U, 83 quadrupole couplings lay typically 10% from the measured ones, but small ones can be far off, and in four salts with nearly degenerate d orbitals Fe's Mössbauer splittings were mostly 1.6 to 3 times too large."}, "notes": ["The gradients are for atoms at rest. Vzz is the tensor's principal value of largest size. A coupling is the size of eQVzz/h, for the isotope's tabulated quadrupole moment Q (Stone, IAEA, INDC(NDS)-0833, 2021). A site's number counts its element's sites in the structure's order.", "Spin–orbit coupling is left out, which can move the gradients at and beside In. In our tests it moved some heavy elements' by next to nothing, and Bi's in Bi₂Se₃ by over half.", "The gradients are those of the magnetic state, whose order, uneven filling of the orbitals or slight distortion can give a site a gradient or an asymmetry that the structure's symmetry forbids. Where it makes a site's atoms differ, the largest is given. An NQR line leaves out the hyperfine field of that order, which would split it.", "The remaining notes are on the crystal's structure and ground state.", "In our tests on oxides, the gap in r²SCAN with a U missed measured ones by 0.5 eV on average, and was about as often too wide as too narrow.", "r²SCAN+U can choose the wrong magnetic order, or give one to a crystal that really has none."], "caution": "The crystal's structure or ground state is in some doubt; see the notes after the results.", "values": {"sites": {"Mn": {"Vzz_1e21_V_per_m2": -4.84, "asymmetry": 0.16, "isotope": "55Mn", "quadrupole_coupling_size_MHz": 38.6, "highest_NQR_line_MHz": 11.5}, "In": {"Vzz_1e21_V_per_m2": -10.0, "asymmetry": 0.19, "Vzz_axis": "towards a neighbouring O", "isotope": "115In", "quadrupole_coupling_size_MHz": 187, "highest_NQR_line_MHz": 31.1}, "B": {"Vzz_1e21_V_per_m2": 2.75, "asymmetry": 0.17, "isotope": "11B", "quadrupole_coupling_size_MHz": 2.7, "highest_NQR_line_MHz": 1.36}, "O1": {"Vzz_1e21_V_per_m2": -9.04, "asymmetry": 0.24, "isotope": "17O", "quadrupole_coupling_size_MHz": 5.6, "highest_NQR_line_MHz": 1.66}, "O2": {"Vzz_1e21_V_per_m2": -8.0, "asymmetry": 0.38, "isotope": "17O", "quadrupole_coupling_size_MHz": 4.95, "highest_NQR_line_MHz": 1.45}, "O3": {"Vzz_1e21_V_per_m2": -7.41, "asymmetry": 0.52, "isotope": "17O", "quadrupole_coupling_size_MHz": 4.59, "highest_NQR_line_MHz": 1.31}}}, "structure": {"cell": {"a": 4.661, "b": 4.73, "c": 5.626, "alpha": 89.87, "beta": 66.55, "gamma": 62.04}, "sites": [["Mn", "1a", 0, 0, 0], ["In", "1g", 0, 0.5, 0.5], ["B", "2i", 0.4956, 0.7575, 0.2366], ["O", "2i", 0.2042, 0.0363, 0.2335], ["O", "2i", 0.2166, 0.2231, 0.7641], ["O", "2i", 0.4985, 0.4699, 0.2517]], "relaxed_in": "r²SCAN+U (U = 1.7 eV on Mn)", "starting_structure": "a calculated one from the Alexandria database"}, "ground_state": {"method": "r²SCAN+U", "program": "dft", "energy_above_hull_meV_per_atom": 10, "magnetic_order": "antiferromagnetic"}, "notes_on_the_results": {"notes": ["By Löwdin's projections, In's p orbital along the axis of Vzz holds 0.38 electrons, and the two across it 0.35 each on average. These counts move charge from anions to cations, so they compare only between sites with like neighbours, and to about 0.03 electron. In our tests an imbalance of under 0.2 electron followed the gradient poorly.", "The remaining notes are on the crystal's structure and ground state.", "The electrons with a U may settle in several states, and this is the lowest that a search found in this cell."]}, "run_times": {"this_property": ["r²SCAN+U single point with electric field gradients (20 atoms, 216 k-points, spin-polarised): 17 s on 16 vCPUs (AMD EPYC).", "r²SCAN+U single point (20 atoms, 216 k-points, spin-polarised): 35 s on 16 vCPUs (AMD EPYC).", "Together these used 14 vCPU-minutes."]}}